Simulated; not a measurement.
{"material": "P2₁ HfZrO₄(001) on Fm-3m Ni(100)", "what": "A dielectric film's permittivity, and the inverse capacitance of its ideal interface, calculated in r²SCAN+rVV10", "check_against_measurements": "The interface capacitance from this method failed its check against measurements, so it is only an ideal, abrupt interface's and shouldn't be taken for a real device's. On six measured capacitors it did worse than guessing, being about 60 m²/F too low for two of amorphous Al₂O₃, for which sapphire stood in, and from 7 too low to 9 too high for the others. The permittivities were far better than guessing, but also missed the bars that were set beforehand: the static one through a few crystals with soft modes, and the electronic one narrowly.", "cell": {"method": "Both lattices are from r²SCAN+rVV10 in VASP, and the electrode is strained to fit the film. This is the pair's smallest fit, whose faces needn't be those that would grow. The learned potential PET-MAD, with D3's dispersion, relaxed 32 placings and chose the endings and how the two lie. The potential has no spin, so it held the electrode rigid, with stand-ins for any Fe or Co. r²SCAN+rVV10 in our DFT code then relaxed the stack to 0.01 eV/Å, within any symmetry that it nearly had, and with the electrode's last 3 Å held where that potential left it. In DFT the electrode started as a ferromagnet. It wasn't searched for unstable modes, and nothing tests whether the two would react.", "film": {"bulk_lattice_lengths_A": [5.039, 5.06, 5.247], "atoms": 60, "thickness_between_outer_atoms_A": 25.8, "plane_at_the_interface_before_relaxing": "1 O"}, "electrode": {"bulk_lattice_lengths_A": [3.469, 3.469, 3.469], "atoms": 24, "thickness_between_outer_atoms_A": 8.4, "plane_at_the_interface_before_relaxing": "4 Ni", "strain_in_the_plane": "+3.1% and +2.7%"}, "shortest_distance_across": "1.96 Å, from the electrode's Ni to the film's O"}, "warnings": ["The film is one ordered cell that stands in for an alloy, and its face is named on that cell's axes."], "definitions": "The permittivity is along the film's normal. For a film of thickness t, 1/C per area is t/(ε ε₀) plus this one interface's inverse capacitance, and a capacitor's other interface adds its own. t counts from where the film would begin if all its atoms had the density of its middle, and each Å by which that plane is moved into the film adds 11.29/ε m²/F. A negative value only means that the film acts thinner than t. The added oxide thickness is the same quantity in Å of SiO₂. The electrode's imperfect screening is included. A small part of that, the Fermi level's rise within its bands, was worked out from its levels outside the program. Here t counts from 1.14 Å above the electrode's highest atom. Our DFT code's own output counts t from the input's dielectric_boundary, midway between the two sides, and lacks that small part, so it prints another value.", "with_relaxed_ions": {"method": "r²SCAN+rVV10, on 5×5 k-points with 0.15 eV of Gaussian smearing. A charged sheet over the film draws in 3×10¹² electrons per cm², and the values come from a straight line through the potential's change in the film. The ions relax in its field, at 0 K, with the film free along its normal and in shear but clamped in its plane. Constant forces cancel those that the first relaxation left.", "program": "Our DFT code (PAW, 500 eV)", "known_error": "The permittivity was a median of 4% from measurements at room temperature, on 39 crystals, but four of the five measured above 30 came out 18 to 110% too high. The inverse capacitance failed its check, and in trials on about 40 stacks a thicker film, a tighter relaxation or an electrode's finer k-mesh moved it by up to 0.8 m²/F, but for one that then fell into another structure.", "moment_of_the_cell_bohr_magnetons": 17.8, "errors_from_the_lines_bend_and_any_leak_alone": {"permittivity": 0.2, "inverse_capacitance_m2_per_F": 0.07}, "static_permittivity": 19.8, "inverse_interface_capacitance_m2_per_F": 1.1, "added_oxide_thickness_A": 0.4}, "with_frozen_ions": {"method": "r²SCAN+rVV10, on 5×5 k-points with 0.15 eV of Gaussian smearing. A charged sheet over the film draws in 3×10¹² electrons per cm², and the values come from a straight line through the potential's change in the film. The ions are frozen.", "program": "Our DFT code (PAW, 500 eV)", "known_error": "The permittivity was 5% too high on average, against 36 measured crystals. This inverse capacitance wasn't compared with measurements. A k-mesh twice as fine moved it by up to 0.3 m²/F on ten electrodes. VASP repeated it within 0.5 on five of the six stacks that had a value in both codes.", "moment_of_the_cell_bohr_magnetons": 17.8, "errors_from_the_lines_bend_and_any_leak_alone": {"permittivity": 0.02, "inverse_capacitance_m2_per_F": 0.2}, "electronic_permittivity": 4.78, "inverse_interface_capacitance_m2_per_F": -0.3, "added_oxide_thickness_A": -0.1}, "bulk_crystal": {"method": "The dielectric response of the film's bulk crystal in r²SCAN+rVV10, along the film's normal, at 0 K and in a fixed cell", "program": "our DFT code", "known_error": "Against measurements, the electronic value was 5% too high on average (41 crystals). The static one was a median of 5% off (43), but up to 60% too high where a mode is soft, and over three times too high in rutile.", "pressure_at_this_lattice_GPa": 0.3, "static_permittivity": 19.9, "electronic_permittivity": 4.82}, "structure": {"about": "As relaxed above. The first 60 atoms are the film's.", "cell_in_the_plane_A": [[5.039, 0.0], [0.0, 5.06]], "symbols": "O O Hf Hf O O O O Zr Zr O O O O Hf Hf O O O O Zr Zr O O O O Hf Hf O O O O Zr Zr O O O O Hf Hf O O O O Zr Zr O O O O Hf Hf O O O O Zr Zr O O Ni Ni Ni Ni Ni Ni Ni Ni Ni Ni Ni Ni Ni Ni Ni Ni Ni Ni Ni Ni Ni Ni Ni Ni", "positions_A": "-0.03 1.22 41.63; 2.45 3.91 41.44; 1.16 2.50 40.71; 3.77 0.04 40.53; 2.66 1.57 39.83; 0.06 3.78 39.61; 0.05 1.26 39.05; 2.74 4.21 38.72; 3.79 2.53 38.09; 1.16 0.02 37.82; 2.15 1.76 37.20; 4.85 3.80 36.81; 4.81 1.28 36.46; 2.18 4.29 36.04; 1.13 2.53 35.47; 3.82 5.08 35.15; 2.79 1.79 34.59; 0.14 3.81 34.14; 0.14 1.28 33.88; 2.83 4.36 33.39; 3.81 2.53 32.84; 1.13 5.07 32.52; 2.11 1.84 31.97; 4.81 3.81 31.46; 4.80 1.28 31.25; 2.14 4.35 30.75; 1.12 2.54 30.22; 3.82 5.07 29.88; 2.81 1.82 29.35; 0.15 3.81 28.85; 0.14 1.28 28.65; 2.84 4.38 28.12; 3.81 2.54 27.58; 1.13 5.07 27.26; 2.11 1.85 26.72; 4.80 3.81 26.20; 4.80 1.28 25.99; 2.14 4.35 25.49; 1.13 2.55 24.96; 3.82 5.07 24.63; 2.80 1.81 24.09; 0.15 3.81 23.60; 0.14 1.29 23.37; 2.83 4.35 22.88; 3.81 2.55 22.32; 1.14 5.07 22.00; 2.14 1.80 21.43; 4.82 3.82 20.99; 4.81 1.29 20.68; 2.18 4.29 20.26; 1.13 2.56 19.68; 3.80 5.08 19.37; 2.68 1.68 18.71; 0.12 3.84 18.43; 0.07 1.32 18.00; 2.80 4.23 17.64; 3.82 2.62 16.97; 1.21 0.07 16.83; 2.40 1.53 15.97; 5.05 3.84 15.84; 2.46 2.69 6.00; 1.20 3.95 7.68; 2.46 2.69 9.37; 1.19 3.95 11.05; 2.47 2.69 12.71; 1.25 3.96 14.34; 4.97 2.69 6.00; 3.72 3.95 7.68; 4.98 2.69 9.37; 3.72 3.96 11.04; 4.96 2.66 12.72; 3.70 3.95 14.38; 2.46 0.16 6.00; 1.20 1.42 7.68; 2.45 0.16 9.37; 1.20 1.43 11.04; 2.46 0.15 12.71; 1.15 1.43 14.42; 4.97 0.16 6.00; 3.72 1.42 7.68; 4.98 0.15 9.37; 3.72 1.42 11.03; 4.97 0.19 12.72; 3.73 1.40 14.45"}, "run_times": ["structure search with the learned potential PET-MAD and D3 (84 atoms): 160 s on 16 vCPUs (AMD EPYC).", "r²SCAN+rVV10 relaxation of the stack in our DFT code (84 atoms): 1,807 s on 16 vCPUs (Intel Xeon).", "r²SCAN+rVV10 gating of the stack with frozen ions in our DFT code (84 atoms): 1,379 s on 32 vCPUs (AMD EPYC).", "r²SCAN+rVV10 gating of the stack with relaxed ions in our DFT code (84 atoms): 2,571 s on 60 vCPUs (Intel Xeon).", "r²SCAN+rVV10 dielectric response of the bulk crystal in our DFT code (12 atoms): 72 s on 16 vCPUs (AMD EPYC)."]}